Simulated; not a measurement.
{"formula": "C5H13N3O3", "space_group": "P-1", "property": "electric field gradients and quadrupole couplings", "method": {"name": "r²SCAN+rVV10", "program": "dft", "known_error": "In our tests on 74 crystals, 83 quadrupole couplings of various elements lay typically 10% from the measured ones, and within 25% four times in five, though small ones can be far off."}, "notes": ["The gradients are for atoms at rest. Vzz is the tensor's principal value of largest size. A coupling is the size of eQVzz/h, for the isotope's tabulated quadrupole moment Q (Stone, IAEA, INDC(NDS)-0833, 2021). A site's number counts its element's sites in the structure's order.", "Our tests had no ²H, and no ¹⁴N in a molecule. Where water or a CH₃, NH₃ or NH₄ group turns, a measured coupling is an average, and can be far smaller.", "The remaining notes are on the crystal's structure and ground state.", "In a crystal of molecules, the gap in r²SCAN+rVV10 was typically 35 to 45% narrower than by G₀W₀ in our tests."], "caution": "Some of these results are doubtful; see the notes after them.", "values": {"sites": {"C1": {"Vzz_1e21_V_per_m2": 4.18, "asymmetry": 0.5}, "C2": {"Vzz_1e21_V_per_m2": 1.26, "asymmetry": 0.79}, "C3": {"Vzz_1e21_V_per_m2": 0.93, "asymmetry": 0.49}, "C4": {"Vzz_1e21_V_per_m2": -0.47, "asymmetry": 0.97}, "C5": {"Vzz_1e21_V_per_m2": 0.42, "asymmetry": 0.07}, "H1": {"Vzz_1e21_V_per_m2": 2.7, "asymmetry": 0.03, "isotope": "2H", "quadrupole_coupling_size_MHz": 0.187, "highest_NQR_line_MHz": 0.142}, "H2": {"Vzz_1e21_V_per_m2": 2.98, "asymmetry": 0.19, "isotope": "2H", "quadrupole_coupling_size_MHz": 0.206, "highest_NQR_line_MHz": 0.164}, "H3": {"Vzz_1e21_V_per_m2": 2.74, "asymmetry": 0.05, "isotope": "2H", "quadrupole_coupling_size_MHz": 0.189, "highest_NQR_line_MHz": 0.144}, "H4": {"Vzz_1e21_V_per_m2": 2.82, "asymmetry": 0.02, "isotope": "2H", "quadrupole_coupling_size_MHz": 0.195, "highest_NQR_line_MHz": 0.148}, "H5": {"Vzz_1e21_V_per_m2": 3.3, "asymmetry": 0.15, "isotope": "2H", "quadrupole_coupling_size_MHz": 0.228, "highest_NQR_line_MHz": 0.18}, "H6": {"Vzz_1e21_V_per_m2": 2.72, "asymmetry": 0.04, "isotope": "2H", "quadrupole_coupling_size_MHz": 0.188, "highest_NQR_line_MHz": 0.143}, "H7": {"Vzz_1e21_V_per_m2": 3.06, "asymmetry": 0.17, "isotope": "2H", "quadrupole_coupling_size_MHz": 0.211, "highest_NQR_line_MHz": 0.167}, "H8": {"Vzz_1e21_V_per_m2": 2.73, "asymmetry": 0.03, "isotope": "2H", "quadrupole_coupling_size_MHz": 0.189, "highest_NQR_line_MHz": 0.143}, "H9": {"Vzz_1e21_V_per_m2": 3.34, "asymmetry": 0.17, "isotope": "2H", "quadrupole_coupling_size_MHz": 0.231, "highest_NQR_line_MHz": 0.183}, "H10": {"Vzz_1e21_V_per_m2": 2.74, "asymmetry": 0.03, "isotope": "2H", "quadrupole_coupling_size_MHz": 0.189, "highest_NQR_line_MHz": 0.144}, "H11": {"Vzz_1e21_V_per_m2": 2.79, "asymmetry": 0.02, "isotope": "2H", "quadrupole_coupling_size_MHz": 0.193, "highest_NQR_line_MHz": 0.146}, "H12": {"Vzz_1e21_V_per_m2": 2.83, "asymmetry": 0.03, "isotope": "2H", "quadrupole_coupling_size_MHz": 0.195, "highest_NQR_line_MHz": 0.148}, "H13": {"Vzz_1e21_V_per_m2": 2.72, "asymmetry": 0.03, "isotope": "2H", "quadrupole_coupling_size_MHz": 0.188, "highest_NQR_line_MHz": 0.142}, "O1": {"Vzz_1e21_V_per_m2": 21.7, "asymmetry": 0.68, "isotope": "17O", "quadrupole_coupling_size_MHz": 13.4, "highest_NQR_line_MHz": 3.74}, "O2": {"Vzz_1e21_V_per_m2": 21.0, "asymmetry": 0.94, "isotope": "17O", "quadrupole_coupling_size_MHz": 13.0, "highest_NQR_line_MHz": 3.47}, "O3": {"Vzz_1e21_V_per_m2": 21.5, "asymmetry": 0.79, "isotope": "17O", "quadrupole_coupling_size_MHz": 13.3, "highest_NQR_line_MHz": 3.64}, "N1": {"Vzz_1e21_V_per_m2": -6.13, "asymmetry": 0.4, "Vzz_axis": "at 89° to the line to its nearest atom, an H", "isotope": "14N", "quadrupole_coupling_size_MHz": 3.03, "highest_NQR_line_MHz": 2.58}, "N2": {"Vzz_1e21_V_per_m2": -5.64, "asymmetry": 0.45, "Vzz_axis": "at 89° to the line to its nearest atom, an H", "isotope": "14N", "quadrupole_coupling_size_MHz": 2.79, "highest_NQR_line_MHz": 2.4}, "N3": {"Vzz_1e21_V_per_m2": 0.4, "asymmetry": 0.22, "Vzz_axis": "at 79° to its shortest bond (to O)", "isotope": "14N", "quadrupole_coupling_size_MHz": 0.198, "highest_NQR_line_MHz": 0.159}}}, "structure": {"cell": {"a": 6.396, "b": 6.693, "c": 10.122, "alpha": 77.2, "beta": 77.48, "gamma": 82.1}, "sites": [["C", "2i", 0.0202, 0.3024, 0.3388], ["C", "2i", 0.1251, 0.8194, 0.7025], ["C", "2i", 0.1318, 0.7498, 0.8567], ["C", "2i", 0.2851, 0.8652, 0.9014], ["C", "2i", 0.2884, 0.7975, 0.0547], ["H", "2i", -0.0308, 0.7719, 0.9177], ["H", "2i", 0.0643, 0.591, 0.3581], ["H", "2i", 0.0698, 0.9825, 0.679], ["H", "2i", 0.129, 0.8254, 0.117], ["H", "2i", 0.1868, 0.4429, 0.6744], ["H", "2i", 0.182, 0.5846, 0.8789], ["H", "2i", 0.2377, 0.0579, 0.3775], ["H", "2i", 0.239, 1.0311, 0.8763], ["H", "2i", 0.3069, 0.2946, 0.3955], ["H", "2i", 0.2865, 0.7985, 0.6413], ["H", "2i", 0.3383, 0.633, 0.0817], ["H", "2i", 0.3989, 0.8803, 0.0863], ["H", "2i", 0.4467, 0.8401, 0.8403], ["O", "2i", 0.2381, 0.7761, 0.3837], ["O", "2i", 0.4348, 0.1825, 0.6088], ["O", "2i", 0.496, 0.5373, 0.3415], ["N", "2i", 0.0347, 0.5003, 0.6634], ["N", "2i", 0.2037, 0.2129, 0.3706], ["N", "2i", 0.4347, 0.7102, 0.3724]], "relaxed_in": "r²SCAN+rVV10", "starting_structure": "a measured one from the Crystallography Open Database"}, "ground_state": {"method": "r²SCAN+rVV10", "program": "dft", "energy_above_hull_meV_per_atom": 253, "magnetic_order": "none"}, "notes_on_the_results": {"notes": ["By Löwdin's projections, N1's p orbital along the axis of Vzz holds 1.61 electrons, and the two across it 1.30 each on average; N2's p orbital along the axis of Vzz holds 1.59 electrons, and the two across it 1.30 each on average; N3's p orbital along the axis of Vzz holds 0.98 electrons, and the two across it 1.07 each on average. These counts move charge from anions to cations, so they compare only between sites with like neighbours, and to about 0.03 electron. In our tests such counts followed large changes of a gradient, but not always those of about 10%.", "Where the asymmetry is near 1, Vzz's sign and axis say little.", "The remaining notes are on the crystal's structure and ground state.", "Its volume ends 5% smaller than in the measured structure from which it began. The calculation leaves out thermal and zero-point expansion."]}, "run_times": {"this_property": ["r²SCAN+rVV10 single point with electric field gradients (48 atoms, 120 k-points): 24 s on 16 vCPUs (AMD EPYC).", "r²SCAN+rVV10 single point (48 atoms, 120 k-points): 36 s on 16 vCPUs (AMD EPYC).", "Together these used 16 vCPU-minutes."]}}